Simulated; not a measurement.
{"formula": "Mg6PdIn3", "space_group": "P2_1/m", "property": "plasma frequency and Fermi velocity", "method": {"name": "r²SCAN", "program": "The DFT code and BoltzTraP2 26.3.1", "known_error": "In our tests on 28 metals, its plasma frequencies missed the measured ones by 13% in the median and were mostly too high, most of all in the magnets Fe and FeSn, at 1.7 and 2.6 times the measured."}, "notes": ["BoltzTraP2 interpolated the bands from 15470 irreducible k-points. The sums over the Fermi surface are at 300 K, without spin–orbit coupling. The plasma frequency is Drude's, unscreened. All electrons are taken to have one mean free path λ, which isn't calculated. Correlations that make electrons heavier are left out."], "structure": {"cell": {"a": 9.341, "b": 4.514, "c": 10.044, "beta": 95.25}, "sites": [["Mg", "2e", 0.0536, 0.25, 0.3848], ["Mg", "2e", 0.1438, 0.25, 0.6948], ["Mg", "2e", 0.1994, 0.25, 0.9873], ["Mg", "2e", 0.4466, 0.25, 0.5954], ["Mg", "2e", 0.6675, 0.25, 0.1956], ["Mg", "2e", 0.8791, 0.25, 0.8375], ["Pd", "2e", 0.9432, 0.25, 0.1246], ["In", "2e", 0.3477, 0.25, 0.2838], ["In", "2e", 0.5449, 0.25, 0.901], ["In", "2e", 0.7588, 0.25, 0.505]], "relaxed_in": "r²SCAN", "starting_structure": "a calculated one from the Alexandria database"}, "values": {"plasma_frequency_eV": 5.62, "rms_fermi_velocity_1e5_m_per_s": 8.59, "resistivity_times_mean_free_path_1e-16_ohm_m2": 14.4, "lowest_plasma_frequency_eV": 4.95, "highest_plasma_frequency_eV": 6.12, "resistivity_times_mean_free_path_along_best_axis_1e-16_ohm_m2": 12.4, "resistivity_times_mean_free_path_along_worst_axis_1e-16_ohm_m2": 17.8}, "ground_state": {"method": "r²SCAN", "program": "dft", "energy_above_hull_meV_per_atom": 39, "magnetic_order": "none"}, "notes_on_the_results": {"notes": ["The plasma frequency is 6.12 eV along b, 5.72 at 3° from [101] and 4.95 along [10−1], with a root mean square of 5.62. On their own k-mesh, these sums have 0.35 states per eV and atom at the Fermi level.", "The resistivity times λ is 12.4 × 10⁻¹⁶ Ω m² along b, 13.9 at 6° from [101] and 17.8 at 2° from [10−1], with a harmonic mean of 14.4."]}, "run_times": {"this_property": ["r²SCAN single point with band energies, 32 runs (20 atoms, 108 k-points): from 16 s (bands at 143 k-points) to 2.6 min (bands at 880 k-points) on 16 vCPUs, summing to 41 min.", "BoltzTraP2, band interpolation and Boltzmann transport, 5 runs (20 atoms, 11 bands): from 3 s (56 irreducible k-points) to 34 s (2,639 irreducible k-points) on 4 vCPUs (AMD EPYC), summing to 57 s.", "BoltzTraP2, band interpolation and Boltzmann transport, 2 runs (20 atoms, 11 bands): 2.6 min (7,422 irreducible k-points) and 12 min (15,470 irreducible k-points) on 32 vCPUs (Intel Xeon).", "Together these used 19 vCPU-hours."]}}